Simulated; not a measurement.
{"formula": "Ni6InTe2", "space_group": "I4mm", "property": "magnetocrystalline anisotropy and orbital moments", "method": {"name": "r²SCAN with spin–orbit coupling, in the projected form, by second variation, summed by tetrahedra, without the spins' canting", "program": "dft", "known_error": "On 20 ferromagnetic metals in our tests, given their measured structures and orders, it had the measured easy direction for 16 and the anisotropy constant within a factor of two for 10, but another order can reverse its sign. r²SCAN has no unique form for spins that can tilt. On 60 random magnets with small cells, in the DFT code but with smearing, older PAW data and coarser k-meshes, the spin–orbit part in its multicollinear form, which we trust less, differed from the projected form's by a median of 21%, and had the other sign for 6."}, "notes": ["The anisotropy is for 0 K, and includes the dipolar energy. We haven't tested the orbital moments against measurements."], "caution": "The crystal's structure or ground state is in some doubt; see the notes after the results.", "values": {"anisotropy_constant_MJ_per_m3": 0.11, "anisotropy_energy_meV_per_magnetic_atom": 0.023, "easy_axis": "c", "direction_is_clear_of_the_k_point_error": true, "orbital_moments_μB": {"spins along c": {"Ni1": 0.002, "Ni2": 0.005, "Ni3": 0.016, "Ni4": 0.027}, "spins along a": {"Ni1": 0.003, "Ni2": 0.0, "Ni3": 0.011, "Ni4": 0.017}}}, "structure": {"cell": {"a": 3.761, "c": 19.253}, "sites": [["Ni", "2a", 0, 0, 0], ["Ni", "2a", 0, 0, 0.3064], ["Ni", "4b", 0, 0.5, 0.0938], ["Ni", "4b", 0, 0.5, 0.4042], ["In", "2a", 0, 0, 0.4989], ["Te", "2a", 0, 0, 0.1761], ["Te", "2a", 0, 0, 0.8152]], "relaxed_in": "r²SCAN", "starting_structure": "a calculated one, made by putting other elements into a structure from the Materials Project or the Crystallography Open Database and relaxing it with the learned potential PET-OMat"}, "ground_state": {"method": "r²SCAN", "program": "dft", "energy_above_hull_meV_per_atom": 38, "magnetic_order": "antiferromagnetic", "kind_of_order_is_decided_in_this_method": false}, "notes_on_the_results": {"notes": ["In the calculated order, spins are parallel out to 2.66 Å, and opposed in all of the Ni3–Ni4 pairs at 3.65 Å and in none of the Ni3–Ni3 pairs at 3.76 Å. An element's sites are numbered as they come in the structure. The real crystal's pattern can be another.", "Spin–orbit coupling is added to the collinear state by second variation. In r²SCAN the spin moments within atomic spheres are Ni3 ±0.17, Ni4 ±0.27 μB.", "The easy axis is c. Spins at right angles to it, along a, cost 0.0228 meV per magnetic atom more, so K = 0.107 MJ/m³, to within about 0.020 from the k-points and how they are summed.", "In meV per magnetic atom, the energy along a less that along c is made of +0.0151 from spin–orbit coupling in second variation with smearing, +0.0085 from removing the smearing and −0.0008 from the dipolar fields between the atoms (without a sample's shape). Half the change in each element's spin–orbit energy is Ni +0.0088, In +0.0011, Te +0.0023. That splits what two elements cause together equally between them, and would add up to the first part if second order were exact. The shares leave out what removing the smearing adds, so they are at best a rough guide to which element causes the anisotropy.", "Orbital moments are means over a site's atoms, projected on orthogonalised (Löwdin) atomic orbitals, in second variation, and positive where parallel to the atom's spin.", "The dipolar part is summed over the spin density of the run without spin–orbit coupling. It leaves out each atom's field on itself, taking an atom to be all the points that lie nearest to it. With touching spheres as the atoms, it would be −0.0007 meV per magnetic atom, in place of −0.0008.", "In its projected form, r²SCAN sees the spin density only along the direction that is being tested, so a tilt of the spins away from that direction has no exchange field. Symmetry lets the spins cant when they lie along some of these directions. The projected form leaves out the energy of that canting, which can exceed the whole anisotropy, and reverse its sign.", "The finest k-mesh has 1,296 points. The directions' energies are summed on it by tetrahedra, which have no smearing but converge more slowly with the k-mesh. The density, the spin and orbital moments and the elements' shares have a Gaussian smearing of 0.1 eV. The PAW data and the cutoff, of 528 eV, are the defaults of the DFT code.", "The remaining notes are on the crystal's structure and ground state.", "The magnetic order is undecided, since the lowest states are too close to rank with confidence. DFT often gives a metal weak moments that the real one lacks, so this one's may not be real."]}, "run_times": {"this_property": ["r²SCAN single point (18 atoms, 162 k-points, spin-polarised): 26 s on 8 vCPUs (Intel Xeon).", "NumPy and SciPy, dipolar sum over the spin density: 4 s on 8 vCPUs (Intel Xeon).", "r²SCAN single point with force-theorem magnetic anisotropy, continued from the converged state, 2 runs (18 atoms, 162 k-points, spin-polarised): 1.9 min and 6.0 min (1,296-point k-mesh for the non-self-consistent bands) on 8 vCPUs (Intel Xeon).", "Together these used 67 vCPU-minutes."]}}